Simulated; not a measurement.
{"formula": "Sr2RhF8", "space_group": "C2/m", "property": "orbital make-up of the electronic states", "method": {"name": "r²SCAN, with Löwdin's projections of the states", "program": "our DFT code", "known_error": "In our tests on 61 crystals, our DFT code and VASP agreed within 0.05 eV on a centre and 1 point on a share nine times in ten, but another choice of orbitals often changes a share by 10 to 60% of itself, and typically moves a centre by 0.1 eV, or by 0.3 for an early metal's d and 0.7 for a metal's p."}, "notes": ["Our DFT code projects the states on free atoms' orbitals, made orthogonal by Löwdin's method, and our own script averages over energy, so counts and shares are approximate.", "A shell's centre is the mean energy of the middle 80% of its filled states, over all its element's atoms, and its marks are the means around their 10% and 90% points. Its count includes its share of the bonds, so a formally empty shell has one too.", "What a shell has below the lowest energy that is counted, as in the 2s bands of N, O and F, is left out, so its count can be short.", "Energies are from the valence-band top, and states are counted down to −12 eV. A shell may have gaps between its marks, so its centre is a mean and needn't be a level. Weight in a distant band can pull a mark far out, and the centre too.", "The shares of the highest filled and the lowest empty state are means over any states that are degenerate with them. Those within 0.3 eV can differ, since a flatter band nearby can outweigh that state.", "The rest of the states lies in shells that aren't named, such as most elements' outer s, or in no orbital, as between the atoms. Most metals' empty p shells aren't projected on, so their neighbours' counts and shares take in part of that weight.", "The empty d shell of Sr is projected on for the shares, and not for the counts.", "The d shell of Sr is wide enough to take in part of the neighbours' states, so its weight in the filled states can be too high.", "The remaining notes are on the crystal's structure and ground state.", "r²SCAN can choose the wrong magnetic order, or give one to a crystal that really has none."], "caution": "The crystal's structure or ground state is in some doubt; see the notes after the results.", "values": {"filled_shells": {"Rh 4d": {"electrons_per_atom": 6.6, "centre_eV": -3.36, "lower_mark_eV": -6.4, "upper_mark_eV": -0.2}, "F 2p": {"electrons_per_atom": 5.6, "centre_eV": -3.2, "lower_mark_eV": -5.6, "upper_mark_eV": -1.5}}, "shares_within_0.3_eV_of_the_valence_band_top_percent": {"Rh 4d": 61, "F 2p": 37, "Sr 4d": 1, "the rest": 1}, "shares_within_0.3_eV_of_the_conduction_band_bottom_percent": {"Rh 4d": 65, "F 2p": 33, "Sr 4d": 1, "the rest": 1}, "shares_of_the_highest_filled_state_percent": {"Rh 4d": 60, "F 2p": 39, "the rest": 1}, "shares_of_the_lowest_empty_state_percent": {"Rh 4d": 65, "F 2p": 33, "Sr 4d": 1, "the rest": 1}}, "structure": {"cell": {"a": 10.079, "b": 7.609, "c": 4.692, "beta": 110.11}, "sites": [["Sr", "4i", 0.3386, 0, 0.6388], ["Rh", "2a", 0, 0, 0], ["F", "4i", 0.1143, 0, 0.758], ["F", "4i", 0.4088, 0, 0.1903], ["F", "8j", 0.1264, 0.1749, 0.2542]], "relaxed_in": "r²SCAN", "starting_structure": "a calculated one from the Alexandria database"}, "ground_state": {"method": "r²SCAN", "program": "our DFT code", "energy_above_hull_meV_per_atom": 19, "magnetic_order": "antiferromagnetic"}, "notes_on_the_results": {"notes": ["The remaining notes are on the crystal's structure and ground state.", "Without a U, the gap in r²SCAN of a compound with moments on an open d shell can be several times too narrow.", "The ground state leaves out spin–orbit coupling, which is strong on Rh, and can change or remove the moments, and with them the order and any gap."]}, "run_times": {"this_property": ["Our DFT code, r²SCAN single point with density of states, 2 runs (22 atoms, 100 k-points, 700-point k-mesh for the density of states, spin-polarised): 56 to 71 s each on 16 vCPUs (AMD EPYC).", "Of these, the runs added for the analysis of the shells (methods run: r²SCAN) used 15 vCPU-minutes.", "Of these, the runs added for the analysis of the band edges (methods run: r²SCAN) used 19 vCPU-minutes.", "A calculation may also rest on runs that weren't added for it."]}}